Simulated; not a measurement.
{"formula": "GaN", "crystal": "GaN", "space_group": "P6_3mc", "property": "how much a point defect lowers the lattice thermal conductivity", "of": {"defect": "Be on Ga's site", "site": "2b (0.3333, 0.6667, 0)", "charge": -1, "unpaired_electrons": 0, "guest's_distance_from_that_site_in_r²SCAN_Å": 0.01, "masses_amu": {"Be": 9.0, "Ga": 69.7}, "1e20_per_cm3_as_percent_of_the_atoms": 0.11}, "series": ["Defects on Ga's site in GaN, at a charge of −1, as scatterers of heat", "Be on Ga's site in GaN, at each charge, as a scatterer of heat", "Be on Ga's site in different crystals, at a charge of −1, as a scatterer of heat"], "method": {"programs": "VASP 6.6.1 for the forces, phono3py 4.13 for three-phonon scattering and the Boltzmann equation, FourPhonon 1.3 for four-phonon scattering, and our own scripts for the sum over the three lowest branches, isotope scattering (by Tamura's formula), relaxations, force constants and T-matrix", "steps": ["The defect's spin and starting structure were taken from a separate search of ours in VASP, among several structures.", "It was relaxed in r²SCAN in supercells of 72 and 192 sites, and from r²SCAN's structure in HSE06 and in PBEsol in 72, each at that method's own lattice constants, in a uniform background charge. Since one k-point can distort a defect in the small supercell, r²SCAN relaxed it there with 3 symmetric ones, and the force that one alone then leaves was taken out of the other two methods' relaxations. Its distances and stretching constants are given for the large supercell in r²SCAN, and for the small one in the other two.", "In each of those, force constants were calculated for the guest and its first neighbours, and for any far-moved or spin-bearing atoms and their neighbours, by moves of ±0.02 Å, with symmetry used for equivalent atoms. In r²SCAN's small supercell that was done for the nearest 18 atoms, out to about the second neighbours, and every method takes the outer ones' part from there. HSE06 and PBEsol take the change from the small supercell to the large one from r²SCAN. Further out, to about 9 Å, the change in the force constants comes from the defect's strain and the pure crystal's third-order constants.", "Each phonon's rate of scattering is the T-matrix's, which holds to all orders for one defect in an endless crystal (after Mingo and others, 2010). It's averaged over the defect's orientations, multiplied by the concentration, and added to the phonon's other rates. A rate that is given for a frequency is a weighted mean over the phonons within about 12% of it, each scaled to it as the fourth power (or within about 20% and as the square, for the pure crystal's). So near a sharp resonance it can be far from the rate at that very frequency. Mass and bonds interfere, so their separate parts don't add up to the whole. A resonance here is a frequency at which one scattering channel's phase shift rises through an odd multiple of π/2, where that channel scatters as strongly as it can. It may be sharp or very broad, and is counted only if the shift goes on by at least 0.1π before it falls back. The shifts are found with the crystal's spectrum smoothed over about 0.2% of its highest frequency, so a resonance that needs a sharper feature of that spectrum, such as a flat band's edge, isn't counted. In 200 tests on coarser grids of frequencies and wavevectors, 96% gave the same result within 3%. In the others the lowest resonance moved by up to 60%, or was found on only one grid.", "The pure crystal was relaxed in each method, at 0 K and with no thermal expansion. HSE06's was relaxed in r²SCAN with the hybrid's change in the forces and stress added, as found in a supercell of 72 atoms.", "Its harmonic force constants come from moving each atom by ±0.02 Å, in r²SCAN in a supercell of 192 atoms. HSE06's and PBEsol's are those, plus the method's own difference from r²SCAN in 72 atoms. Each supercell has one k-point, away from Γ, and a cutoff of 420 eV. The dipoles' long-range part has VASP's Born charges in PBEsol, and the electronic permittivity in r²SCAN from our DFT code. It's multiplied by 1.05 in HSE06 and 0.91 in PBEsol, as fitted to their distant force constants.", "Its third- and fourth-order constants were fitted to the forces in small, randomly shaken supercells, in r²SCAN and in PBEsol. HSE06 has no fit of its own. It takes r²SCAN's, with the third order multiplied by 0.99, the ratio of the two methods' cubic forces in one shaken supercell.", "The conductivity is the lattice's alone, with three-phonon, four-phonon and natural isotope scattering, and is a mean over directions unless one is named. Relaxation times were summed over a mesh of 10,935 wavevectors, except in the three lowest branches, which our own script summed over 6,000 distinct ones that crowd towards Γ. There the three- and four-phonon rates are interpolated, with the three-phonon ones near Γ calculated on meshes two and four times as fine. For longer waves than were calculated, both are taken to fall as the square of the frequency. What the full solution of the Boltzmann equation adds to the relaxation times' result was taken from a mesh of 2,025 wavevectors, and the tunnelling between branches was added."], "known_error": "This method missed our pass mark against measurements at 300 K. For 11 impurities that give few free carriers, r²SCAN's added thermal resistivity is typically off by a factor of 1.6, either way, where the mark was 1.5. The worst three are off by 2.5 to 3, and the conductivity itself typically by 22%. Of 21 pairs of their samples that differ clearly, 15 are in the right order. A twelfth impurity gave no result. It's much worse for dopants that give free carriers. For five in Si, 3C-SiC and GaN, the measured added resistivity is typically four times r²SCAN's, and can be far more, probably because the carriers' own scattering is left out. So these values aren't those of a crystal with that many free carriers. The change in the force constants is cut off beyond the nearest atoms, in every method alike. Against r²SCAN's own forces for a frozen sound wave, on ten dopants, that put the bonds' part of the scattering off by about 10% in the middle of the acoustic band, and by a typical factor of 1.5 (2.7 at worst) at the lowest frequencies tested, either way. Against published calculations of 12 defects, r²SCAN's added resistivity is within 40% for nine. For three shallow dopants it's about two to four times smaller than theirs, which we haven't explained."}, "results": {"r²SCAN": {"mean_conductivity_at_300_K_without_free_carriers_W_per_m_K": {"pure": 236, "1e17 per cm³": 236, "1e18 per cm³": 234, "1e19 per cm³": 219, "1e20 per cm³": 155, "1e21 per cm³": 68.1}, "defects_per_cm3_that_lower_it_by": {"a tenth": 1.5e+19, "half": 2.5e+20}, "with_1e20_defects_per_cm3": {"fall_at_300_K_percent": 34, "added_thermal_resistivity_at_300_K_m_K_per_kW": 2.2, "conductivity_at_300_K_with_part_of_the_scattering_W_per_m_K": {"the change of mass alone": 161, "the change of the bonds alone": 168}, "other_conductivities_W_per_m_K": {"across c, at 300 K": {"pure": 234, "with_defects": 154}, "along c, at 300 K": {"pure": 241, "with_defects": 156}, "at 200 K": {"pure": 388, "with_defects": 240}, "at 400 K": {"pure": 169, "with_defects": 116}, "at 600 K": {"pure": 106, "with_defects": 78.6}, "with boundaries that limit free paths to 20 nm, at 300 K": {"pure": 21.3, "with_defects": 17.4}, "with boundaries that limit free paths to 100 nm, at 300 K": {"pure": 61.5, "with_defects": 41.6}, "with boundaries that limit free paths to 1000 nm, at 300 K": {"pure": 147, "with_defects": 89.1}}, "below_which_half_of_the_heat_is_carried_by_relaxation_times_at_300_K": {"frequency_THz": {"pure": 3.5}, "free_path_nm": {"pure": 350}}, "mean_scattering_rates_of_phonons_at_300_K_per_ns": {"1 THz": {"by_the_defects": 0.038, "by_their_mass_alone": 0.033, "by_their_bonds_alone": 0.0066, "in_the_pure_crystal": 1.3}, "1.5 THz": {"by_the_defects": 0.19, "by_their_mass_alone": 0.16, "by_their_bonds_alone": 0.045, "in_the_pure_crystal": 2.2}, "2 THz": {"by_the_defects": 0.59, "by_their_mass_alone": 0.48, "by_their_bonds_alone": 0.19, "in_the_pure_crystal": 3.9}, "3 THz": {"by_the_defects": 2.8, "by_their_mass_alone": 2.2, "by_their_bonds_alone": 1.6, "in_the_pure_crystal": 12}, "4 THz": {"by_the_defects": 11, "by_their_mass_alone": 6.8, "by_their_bonds_alone": 11, "in_the_pure_crystal": 30}, "6 THz": {"by_the_defects": 54, "by_their_mass_alone": 44, "by_their_bonds_alone": 32, "in_the_pure_crystal": 27}}}, "lowest_resonance": {"frequency_THz": 7.8}, "the_guest's_neighbours": [{"to": "4 N", "stretching_constant_eV_per_Å2": 1.3}], "Ga's_neighbours_in_the_pure_crystal": [{"to": "4 N", "distance_Å": 1.95, "stretching_constant_eV_per_Å2": 8.2}], "principal_stiffnesses_against_moving_that_atom_alone_eV_per_Å2": {"Be": [9.3, 9.5, 9.5], "Ga in the pure crystal": [18.7, 19.2, 19.2]}}, "HSE06": {"mean_conductivity_at_300_K_without_free_carriers_W_per_m_K": {"pure": 234, "1e17 per cm³": 234, "1e18 per cm³": 233, "1e19 per cm³": 219, "1e20 per cm³": 158, "1e21 per cm³": 70.7}, "defects_per_cm3_that_lower_it_by": {"a tenth": 1.6e+19, "half": 2.8e+20}, "with_1e20_defects_per_cm3": {"fall_at_300_K_percent": 33, "added_thermal_resistivity_at_300_K_m_K_per_kW": 2.1, "conductivity_at_300_K_with_part_of_the_scattering_W_per_m_K": {"the change of mass alone": 164, "the change of the bonds alone": 169}, "other_conductivities_W_per_m_K": {"across c, at 300 K": {"pure": 235, "with_defects": 158}, "along c, at 300 K": {"pure": 234, "with_defects": 157}, "at 200 K": {"pure": 390, "with_defects": 246}, "at 400 K": {"pure": 167, "with_defects": 118}, "at 600 K": {"pure": 104, "with_defects": 79.1}, "with boundaries that limit free paths to 20 nm, at 300 K": {"pure": 21.5, "with_defects": 17.6}, "with boundaries that limit free paths to 100 nm, at 300 K": {"pure": 60.9, "with_defects": 41.8}, "with boundaries that limit free paths to 1000 nm, at 300 K": {"pure": 144, "with_defects": 89.2}}, "below_which_half_of_the_heat_is_carried_by_relaxation_times_at_300_K": {"frequency_THz": {"pure": 3.4}, "free_path_nm": {"pure": 370}}, "mean_scattering_rates_of_phonons_at_300_K_per_ns": {"1 THz": {"by_the_defects": 0.037, "by_their_mass_alone": 0.031, "by_their_bonds_alone": 0.0067, "in_the_pure_crystal": 1.2}, "1.5 THz": {"by_the_defects": 0.18, "by_their_mass_alone": 0.15, "by_their_bonds_alone": 0.045, "in_the_pure_crystal": 2.1}, "2 THz": {"by_the_defects": 0.57, "by_their_mass_alone": 0.46, "by_their_bonds_alone": 0.19, "in_the_pure_crystal": 3.9}, "3 THz": {"by_the_defects": 2.7, "by_their_mass_alone": 2.1, "by_their_bonds_alone": 1.5, "in_the_pure_crystal": 12}, "4 THz": {"by_the_defects": 9.9, "by_their_mass_alone": 6.3, "by_their_bonds_alone": 10, "in_the_pure_crystal": 30}, "6 THz": {"by_the_defects": 53, "by_their_mass_alone": 41, "by_their_bonds_alone": 32, "in_the_pure_crystal": 29}}}, "lowest_resonance": {"frequency_THz": 7.9}, "the_guest's_neighbours": [{"to": "1 N", "stretching_constant_eV_per_Å2": 1.4}, {"to": "3 N"}], "Ga's_neighbours_in_the_pure_crystal": [{"to": "3 N", "distance_Å": 1.94, "stretching_constant_eV_per_Å2": 8.1}, {"to": "1 N", "distance_Å": 1.95, "stretching_constant_eV_per_Å2": 7.6}], "principal_stiffnesses_against_moving_that_atom_alone_eV_per_Å2": {"Be": [9.6, 9.8, 9.8], "Ga in the pure crystal": [18.4, 19.4, 19.4]}}, "PBEsol": {"mean_conductivity_at_300_K_without_free_carriers_W_per_m_K": {"pure": 221, "1e17 per cm³": 221, "1e18 per cm³": 219, "1e19 per cm³": 206, "1e20 per cm³": 148, "1e21 per cm³": 66.5}, "defects_per_cm3_that_lower_it_by": {"a tenth": 1.6e+19, "half": 2.8e+20}, "with_1e20_defects_per_cm3": {"fall_at_300_K_percent": 33, "added_thermal_resistivity_at_300_K_m_K_per_kW": 2.2, "conductivity_at_300_K_with_part_of_the_scattering_W_per_m_K": {"the change of mass alone": 152, "the change of the bonds alone": 166}, "other_conductivities_W_per_m_K": {"across c, at 300 K": {"pure": 220, "with_defects": 148}, "along c, at 300 K": {"pure": 223, "with_defects": 148}, "at 200 K": {"pure": 367, "with_defects": 231}, "at 400 K": {"pure": 157, "with_defects": 110}, "at 600 K": {"pure": 97.0, "with_defects": 73.8}, "with boundaries that limit free paths to 20 nm, at 300 K": {"pure": 20.6, "with_defects": 16.9}, "with boundaries that limit free paths to 100 nm, at 300 K": {"pure": 58.6, "with_defects": 40.2}, "with boundaries that limit free paths to 1000 nm, at 300 K": {"pure": 138, "with_defects": 85.3}}, "below_which_half_of_the_heat_is_carried_by_relaxation_times_at_300_K": {"frequency_THz": {"pure": 3.4}, "free_path_nm": {"pure": 350}}, "mean_scattering_rates_of_phonons_at_300_K_per_ns": {"1 THz": {"by_the_defects": 0.04, "by_their_mass_alone": 0.035, "by_their_bonds_alone": 0.0061, "in_the_pure_crystal": 1.3}, "1.5 THz": {"by_the_defects": 0.2, "by_their_mass_alone": 0.17, "by_their_bonds_alone": 0.042, "in_the_pure_crystal": 2.4}, "2 THz": {"by_the_defects": 0.63, "by_their_mass_alone": 0.51, "by_their_bonds_alone": 0.17, "in_the_pure_crystal": 4.1}, "3 THz": {"by_the_defects": 2.9, "by_their_mass_alone": 2.3, "by_their_bonds_alone": 1.3, "in_the_pure_crystal": 13}, "4 THz": {"by_the_defects": 13, "by_their_mass_alone": 7.7, "by_their_bonds_alone": 8.9, "in_the_pure_crystal": 33}, "6 THz": {"by_the_defects": 57, "by_their_mass_alone": 47, "by_their_bonds_alone": 25, "in_the_pure_crystal": 29}}}, "lowest_resonance": {"frequency_THz": 7.6}, "the_guest's_neighbours": [{"to": "1 N", "distance_Å": 1.82, "stretching_constant_eV_per_Å2": 1.9}, {"to": "3 N"}], "Ga's_neighbours_in_the_pure_crystal": [{"to": "4 N", "distance_Å": 1.95, "stretching_constant_eV_per_Å2": 7.9}], "principal_stiffnesses_against_moving_that_atom_alone_eV_per_Å2": {"Be": [9.7, 9.9, 9.9], "Ga in the pure crystal": [17.7, 18.4, 18.4]}}}, "structure": {"host": {"cell_in_Å": {"r²SCAN": {"a": 3.189, "c": 5.193}, "HSE06": {"a": 3.184, "c": 5.18}, "PBEsol": {"a": 3.181, "c": 5.182}}, "sites_in_r²SCAN": [["Ga", "2b", 0.3333, 0.6667, 0.0], ["N", "2b", 0.3333, 0.6667, 0.3768]], "starting_structure": "a calculated one from the Materials Project"}, "the_guest's_place_in_r²SCAN_as_fractions_of_the_cell": [0.333, 0.666, 0.001], "nearby_atoms_in_r²SCAN_in_Å_from_the_guest_with_x_along_a_and_y_in_the_plane_of_a_and_b": [["Be", 0.0, 0.0, 0.0], ["N", 1.5, -0.86, -0.6], ["N", 0.0, 1.73, -0.6], ["N", -1.5, -0.86, -0.6], ["N", 0.0, 0.0, 1.84], ["Ga", 1.56, -0.9, 2.54], ["Ga", 0.0, 1.8, 2.54], ["Ga", -1.56, -0.9, 2.54], ["Ga", 1.57, -0.9, -2.54], ["Ga", 0.0, 1.81, -2.54], ["Ga", -1.57, -0.9, -2.54], ["Ga", -1.56, 2.71, -0.01], ["Ga", 1.57, -2.71, -0.01], ["Ga", 3.13, 0.0, -0.01], ["Ga", 1.56, 2.71, -0.01], ["Ga", -3.13, 0.0, -0.01], ["Ga", -1.57, -2.71, -0.01], ["N", 0.0, 0.0, -3.26]]}, "notes": {"on all the methods": ["These values are for this defect alone, spread at random, with no clusters or precipitates. The higher concentrations may be far more than the crystal can dissolve.", "A charged defect comes with free carriers or with other defects that balance its charge, and their own scattering is left out, as is any heat that carriers conduct. For a shallow dopant, the free carriers can scatter more than the dopant does.", "The charge's pull on the ions is included only within the supercell. In 16 tests in r²SCAN, carrying it on to 11 Å by Coulomb's law typically raised the added resistivity by about 10% (from −4 to +21%), so it's probably a little low here, unless other charges screen that pull. The rates at the lowest frequencies typically rose by half, and at most nearly threefold, while some others fell. In 56 more tests it moved the lowest resonance by over 10% in about a tenth, and at most by a factor of two.", "Spin–orbit coupling is left out.", "In r²SCAN, the added resistivity at 1e20 per cm³ changes by 1.4% without the finest mesh of wavevectors, by relaxation times, and by 5.5% if the second neighbours' own force constants come from the strain alone.", "The pure crystal's own force constants and scattering rates were calculated once beforehand, in 599 core-hours, which the runs below leave out.", "VASP prints its BRMIX warning once in a charged cell's first, rough run, since that starts from neutral atoms' density. That one is harmless."]}, "run_times": ["r²SCAN relaxation in VASP, 2 runs (72 to 192 atoms): 1,297 to 1,331 s each on 32 vCPUs (AMD EPYC, Intel Xeon).", "r²SCAN relaxation in VASP (72 atoms): 198 s on 16 vCPUs (AMD EPYC).", "r²SCAN force constants in VASP, 2 runs (72 atoms): 2,071 to 4,728 s each on 16 vCPUs (AMD EPYC).", "the change in the force constants, and the supercell's stability, 4 runs: 2 s each on 4 vCPUs (AMD EPYC).", "r²SCAN force constants in VASP, 3 runs (192 atoms): 3,118 to 5,606 s each on 32 vCPUs (AMD EPYC, Intel Xeon).", "the T-matrix, and the Boltzmann equation in phono3py, 3 runs: 190 to 209 s each on 16 vCPUs (AMD EPYC, Intel Xeon).", "the scattering's phase shifts, for any resonances, 3 runs: 54 to 71 s each on 16 vCPUs (AMD EPYC).", "HSE06 relaxation in VASP (72 atoms): 846 s on 32 vCPUs (AMD EPYC).", "HSE06 force constants in VASP, 3 runs (72 atoms): 1,212 to 1,658 s each on 32 vCPUs (AMD EPYC).", "PBEsol relaxation in VASP (72 atoms): 131 s on 16 vCPUs (AMD EPYC).", "PBEsol force constants in VASP (72 atoms): 726 s on 16 vCPUs (Intel Xeon)."]}